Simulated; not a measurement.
{"material": "amorphous Zr₃₁Cu₂₇Mo₂₆N₁₆", "family": "amorphous metals", "design": {"base": "Zr", "second": "Cu", "second_percent": 27, "third": "N", "third_percent": 16, "fourth": "Mo", "fourth_percent": 26}, "nominal_atomic_percent": {"Cu": 27.0, "Mo": 26.0, "N": 16.0, "Zr": 31.0}, "method": "One cell of this glass, which learned potentials quenched from the melt and DFT then relaxed. One cell's values scatter about the glass's. Where there is nitrogen, springs keep its atoms from pairing while a cell is hot, so a real melt might lose that nitrogen as gas. So fast a quench leaves more disorder than a real glass has, and the composition may really crystallise or unmix. VASP then calculated the cells in r²SCAN at one k-point, without spin. A cell counts as relaxed if no force is over 0.15 eV/Å. For the moduli, our DFT code relaxed the atoms of this cell further, to a tolerance of 0.01 eV/Å, in r²SCAN at one k-point, at VASP's volume and with spin treated as in VASP. Atoms moved by up to 1.17 Å, so the moduli are of a slightly different structure from the other values'. Our DFT code then relaxed the atoms again under each of six strains, at ±1%. A cell gives no moduli if an atom then moves by over 0.15 Å. One k-point is coarse for a metal, so a finer mesh could move the moduli either way. The moduli are Voigt's averages, an upper bound. Neighbours are counted within the mean of their solid-angle shells (but within 0.4 Å of the sum of their covalent radii for a pair with N), and their means are over the atoms. The mean bond length averages each kind of bond's median. The formation energy is from the elements' crystals and molecules, whose runs had their own cutoff and k-meshes, with no correction.", "check_against_measurements": {"summary": "Against measurements on amorphous metals, this method's mean error, and its root-mean-square error in a change, were: density 3% high and 9% (31 cases); Young's modulus 9% low and 17% (58 cases, and 2 with no value). Over amorphous materials of all sorts, they were 1% high and 2% for 50 bond lengths, and 1% high and 13% for 53 coordination numbers. No formation energy or thermal conductivity was compared. Magnetisations were compared almost only for alloys rich in Fe, Co and Ni. The spins start parallel, so a dilute alloy can keep a moment here and really be no ferromagnet, as Co₄₅Y₅₅ did, with 0.12 T. Moduli for which DFT relaxed the atoms under strain, as here, weren't compared with measurements. In those that were, a learned potential proposed how the atoms shift, which relaxes them less fully, and so gives stiffer values. So this record's method is probably further below measured moduli, on average, than that comparison shows.", "properties": {"density": {"bar": "missed, with an error in a change of 9%, against a bar of 5.5% and 80% for predicting no change", "least_change_taken_as_resolved": "10%"}, "Young's modulus": {"bar": "unchecked", "least_change_taken_as_resolved": "22%"}}}, "atoms_in_the_cell": {"Cu": 28, "Mo": 27, "N": 16, "Zr": 32}, "density_g_per_cm3": 7.924, "youngs_modulus_gpa": 103.408, "mean_coordination": 11.204, "mean_bond_length_angstrom": 2.784, "formation_energy_ev_per_atom": -0.296, "bulk_modulus_gpa": 153.869, "shear_modulus_gpa": 37.251, "failures": [], "structure_from_the_learned_potential": {"cubic_cell_side_angstrom": 11.642, "positions_angstrom": {"Cu": [[2.248, 0.155, 4.169], [4.025, 10.654, 2.312], [10.665, 1.012, 0.33], [1.723, 8.846, 0.981], [1.821, 11.515, 8.44], [3.333, 9.528, 4.327], [0.2, 6.641, 7.399], [10.11, 2.304, 6.053], [8.528, 9.323, 6.25], [3.898, 9.472, 0.086], [0.628, 0.715, 2.379], [11.316, 4.436, 6.136], [4.607, 5.887, 2.088], [11.091, 3.03, 10.338], [11.308, 0.283, 4.977], [0.644, 0.842, 10.27], [10.897, 8.941, 5.864], [7.128, 7.73, 7.342], [1.345, 10.632, 6.161], [7.667, 7.871, 1.704], [5.455, 7.559, 0.494], [9.733, 10.045, 3.943], [0.256, 10.661, 0.8], [1.723, 10.283, 10.514], [9.072, 5.892, 2.146], [10.928, 11.371, 7.37], [3.683, 8.155, 2.099], [8.646, 3.39, 10.269]], "Mo": [[9.665, 7.913, 8.157], [4.717, 5.249, 10.3], [11.399, 6.543, 4.493], [0.313, 9.293, 8.348], [6.013, 2.855, 10.192], [4.536, 6.834, 7.657], [11.375, 7.616, 10.206], [10.425, 10.44, 10.193], [5.613, 8.266, 9.514], [2.656, 0.444, 0.628], [9.428, 6.342, 6.219], [1.765, 7.198, 3.357], [3.171, 1.788, 2.604], [6.836, 5.334, 3.336], [2.287, 4.683, 3.141], [5.891, 9.348, 5.576], [9.3, 10.201, 1.205], [10.156, 5.317, 11.449], [7.011, 2.575, 5.416], [8.046, 2.865, 7.654], [9.826, 3.37, 1.275], [7.37, 10.798, 2.8], [11.554, 4.924, 2.394], [5.826, 8.878, 3.186], [5.291, 0.787, 0.849], [6.463, 10.169, 0.511], [9.714, 1.206, 9.09]], "N": [[4.124, 8.309, 6.186], [1.462, 6.685, 10.415], [4.689, 11.112, 6.1], [8.239, 10.352, 11.027], [2.76, 4.214, 11.045], [4.477, 5.192, 6.083], [10.355, 8.794, 11.515], [9.503, 6.489, 9.746], [6.406, 2.681, 0.501], [8.052, 0.741, 8.008], [5.74, 10.303, 8.663], [7.613, 0.983, 3.955], [2.556, 3.225, 7.777], [6.374, 6.599, 10.647], [4.848, 1.69, 8.96], [5.045, 2.145, 5.933]], "Zr": [[0.509, 2.237, 7.766], [7.89, 10.355, 8.852], [9.278, 4.265, 4.327], [6.732, 5.419, 6.015], [8.299, 7.768, 4.186], [4.437, 6.864, 4.615], [6.964, 2.558, 2.555], [2.776, 8.043, 9.639], [8.556, 0.239, 5.826], [2.13, 6.027, 0.607], [4.568, 3.686, 4.351], [0.716, 9.767, 3.491], [3.024, 2.354, 9.864], [5.957, 0.662, 7.484], [8.378, 8.006, 10.863], [0.726, 2.657, 4.207], [9.639, 1.072, 2.908], [2.251, 4.836, 6.124], [8.049, 0.941, 11.548], [1.82, 4.991, 9.205], [7.36, 5.568, 9.011], [4.297, 3.549, 0.89], [1.92, 8.003, 6.131], [10.245, 4.795, 8.499], [5.351, 0.408, 4.328], [4.757, 3.692, 7.649], [10.856, 7.764, 1.675], [4.578, 11.415, 10.113], [7.108, 4.98, 0.469], [3.09, 1.352, 6.379], [3.844, 9.89, 7.555], [1.147, 3.001, 0.738]]}}, "structure_relaxed_by_dft": {"cubic_cell_side_angstrom": 11.634, "positions_angstrom": {"Cu": [[2.306, 0.166, 4.169], [3.968, 10.647, 2.309], [10.662, 1.065, 0.351], [1.749, 8.933, 1.091], [1.847, 11.546, 8.447], [3.292, 9.497, 4.317], [0.234, 6.586, 7.498], [10.115, 2.359, 5.999], [8.418, 9.269, 6.218], [3.858, 9.469, 0.085], [0.649, 0.751, 2.357], [11.317, 4.547, 6.015], [4.644, 5.832, 2.11], [11.149, 3.06, 10.289], [11.336, 0.288, 5.013], [0.599, 0.839, 10.249], [10.846, 9.199, 5.886], [7.14, 7.75, 7.467], [1.402, 10.641, 6.171], [7.4, 7.689, 1.645], [5.258, 7.449, 0.387], [9.756, 10.136, 3.891], [0.21, 10.667, 0.799], [1.678, 10.257, 10.521], [9.055, 5.921, 2.053], [10.988, 11.362, 7.421], [3.728, 8.143, 2.099], [8.685, 3.305, 10.258]], "Mo": [[9.722, 8.053, 8.149], [4.684, 5.295, 10.329], [11.323, 6.754, 4.483], [0.427, 9.258, 8.293], [6.097, 2.764, 10.119], [4.583, 6.809, 7.682], [11.285, 7.416, 10.207], [10.461, 10.347, 10.136], [5.573, 8.3, 9.53], [2.562, 0.449, 0.53], [9.457, 6.52, 6.156], [1.769, 7.226, 3.332], [3.3, 1.704, 2.514], [6.867, 5.321, 3.327], [2.246, 4.687, 3.141], [5.841, 9.187, 5.603], [9.324, 10.15, 1.184], [10.106, 5.228, 11.375], [7.012, 2.563, 5.396], [7.99, 2.858, 7.649], [9.827, 3.391, 1.341], [7.385, 10.802, 2.76], [11.515, 4.964, 2.497], [5.808, 8.886, 3.264], [5.379, 0.718, 0.884], [6.45, 10.078, 0.495], [9.688, 1.148, 9.077]], "N": [[4.039, 8.245, 6.22], [1.429, 6.686, 10.478], [4.841, 11.033, 6.098], [8.213, 10.336, 11.062], [2.737, 4.222, 11.055], [4.466, 5.18, 6.108], [10.351, 8.76, 11.469], [9.388, 6.471, 9.62], [6.425, 2.612, 0.49], [8.042, 0.698, 8.001], [5.715, 10.342, 8.685], [7.572, 0.904, 3.995], [2.563, 3.26, 7.788], [6.352, 6.589, 10.618], [4.838, 1.677, 8.995], [5.031, 2.15, 5.923]], "Zr": [[0.499, 2.276, 7.749], [7.848, 10.352, 8.932], [9.278, 4.323, 4.342], [6.734, 5.49, 5.991], [8.447, 7.885, 3.977], [4.342, 6.815, 4.622], [6.982, 2.537, 2.554], [2.745, 8.012, 9.644], [8.646, 0.219, 5.866], [2.236, 6.054, 0.642], [4.578, 3.665, 4.299], [0.701, 9.824, 3.496], [2.988, 2.362, 9.832], [5.944, 0.653, 7.494], [8.359, 7.938, 10.851], [0.807, 2.622, 4.212], [9.639, 1.145, 2.971], [2.271, 4.754, 6.151], [8.07, 0.903, 11.599], [1.775, 4.985, 9.246], [7.356, 5.524, 9.033], [4.333, 3.516, 0.851], [1.868, 7.964, 6.172], [10.192, 4.773, 8.385], [5.341, 0.373, 4.332], [4.825, 3.701, 7.64], [10.889, 7.753, 1.64], [4.507, 11.407, 10.124], [7.082, 4.938, 0.471], [3.067, 1.413, 6.363], [3.82, 9.889, 7.526], [1.203, 3.053, 0.742]]}}, "run_times": ["tight r²SCAN relaxation in our DFT code, 6 runs (97 to 103 atoms): 41 to 129 s each on 16 vCPUs (AMD EPYC, Intel Xeon).", "r²SCAN relaxations in our DFT code at a strain of each sign, 27 runs (97 to 103 atoms): 65 to 239 s each on 16 vCPUs (AMD EPYC, Intel Xeon)."]}